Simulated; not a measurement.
{"material": "AlN with B on 8.33% of the cation sites, as a (0001) film at 0% biaxial strain", "wanted": "its permittivity, stiffness and piezoelectric constants", "series": ["AlN with 4 X on cation sites, in a cell of 48 formula units, as a film at 0% strain: the element X changes", "AlN with n B on cation sites, in a cell of 48 formula units, as a film at 0% strain: the number n changes", "Wurtzites with 4 B on cation sites, in a cell of 48 formula units, as a film at 0% strain: the host changes", "AlN with 4 B on cation sites, in a cell of 48 formula units, as a film: the strain changes"], "method": "Plane-wave PAW DFT in our DFT code, at 0 K, in a neutral periodic cell of 48 formula units, Al44B4N48, with a smooth cutoff centred at 570 eV (510 in HSE06). Structures were searched with the learned potential PET-MAD, and relaxed on the forces of r²SCAN+rVV10. The cations are in one fixed quasi-random arrangement. The film is a bulk cell with no surfaces, whose plane is held at this strain from the same composition's stress-free wurtzite phase (positive is tensile). Its height is free. Values in r²SCAN, PBEsol and LDA are each relaxed again in that functional, on its own lattice. Gaps are between the last filled and the first empty level on four k-points that include Γ, after a search for lower electronic states, and HSE06's are on the r²SCAN+rVV10 structures. Optical permittivities and Born charges are by perturbation theory, on k-points that our DFT code refines. The ions' harmonic response, the stiffness and the Berry phases are by finite differences on the k-point (¼, ¼, ¼).", "definitions": "Permittivities are relative and at fixed strain, stiffnesses are at fixed field, and piezoelectric constants are the proper ones. All are those of one domain, with no part from moving walls, hopping defects or a change of phase. Axis 3 is c, from a cation to the anion that it bonds along c, and the tensors are averaged about it. d33f = e33/C33 and e31f = e31 − e33·C13/C33 are a clamped film's, kt² = e33²/(e33² + ε₀·ε33·C33), and the sound speed is the longitudinal one at open circuit. Stiffnesses are the slopes of the stress in the strained state, and C13 is that of σ3. The effective polar frequency is that at which one vibration with all the Born charges' strength would give the ions' part of the permittivity. The shifts are means along axis 3, for a field or a strain along it, and linearity is tested only there. Coordinations are Hoppe's effective ones.", "known_errors": ["Mean errors of r²SCAN+rVV10 against measurements at room temperature, with marks that were set beforehand: undoped wurtzites' stiffness, 5% on 15 values (mark 10%); undoped wurtzites' piezoelectric constants, 17% on 6 values (mark 20%); undoped wurtzites' static permittivity, 8% on 5 values (mark 15%); AlScN's stiffness, 5% on 14 values (mark 10%) and 8% on 6 changes with doping (mark 50%); AlScN's piezoelectric constants e, 10% on 11 values (mark 20%) and 22% on 2 changes with doping (mark 50%); AlScN's piezoelectric constants d, 13% on 7 values (mark 30%); d33 in wurtzite alloys other than AlScN, 57% on 4 values (mark 30%), which misses; their gain in d33, 37% on 6 changes with doping (mark 50%); AlN alloys' coupling, 36% on 7 values (mark 30%) and 65% on 2 changes with doping (mark 50%), which misses; AlN alloys' sound speed, 6% on 5 values (mark 7%) and 20% on 3 changes with doping (mark 50%); AlN alloys' static permittivity, 19% on 8 values (mark 20%); wurtzites' optical permittivity, 12% on 11 values (mark 10%) and 37% on 5 changes with doping (mark 50%), which misses.", "For AlN and its alloys alone, the sizes were off by these amounts: static permittivity −35 to +15% (9 values); constants e −13 to +24% (14 values); constants d −22 to +28% (9 values); coupling −4 to +94% (7 values); stiffness −16 to +14% (19 values); optical permittivity −6 to −3% (3 values).", "Most alloys' measured values are films' or resonators', and laboratories differ by up to about half, so that error may not all be the method's. Strained films, GaN's piezoelectric constants and hosts other than AlN, GaN and ZnO weren't checked against measurements.", "Against denser k-meshes, in three alloys, the semilocal permittivities, stiffnesses and e33 moved by 0.2% at most, and the shears' e by under 2%.", "In 8 polar cells VASP, along our DFT code's patterns of shifts, differed on average by 12.6% in the ions' part of ε33, 1.2% in e33 and 0.3% in C33.", "In 12 nitride alloys, the standard deviation between two or three quasi-random arrangements was 0 to 8% in e33, 1 to 12% in d33f and 0 to 5% in ε33."], "phases": {"wurtzite": {"static_permittivity_33": {"r²SCAN+rVV10": 9.61, "r²SCAN": 9.65, "PBEsol": 10.18, "LDA": 9.89}, "static_permittivity_11": {"r²SCAN+rVV10": 8.15, "r²SCAN": 8.18, "PBEsol": 8.59, "LDA": 8.36}, "optical_permittivity_33": {"r²SCAN+rVV10": 4.45, "r²SCAN": 4.44, "PBEsol": 4.84, "LDA": 4.74}, "optical_permittivity_11": {"r²SCAN+rVV10": 4.27, "r²SCAN": 4.25, "PBEsol": 4.62, "LDA": 4.53}, "e33_C_per_m2": {"r²SCAN+rVV10": 1.39, "r²SCAN": 1.34, "PBEsol": 1.51, "LDA": 1.58}, "e31_C_per_m2": {"r²SCAN+rVV10": -0.54, "r²SCAN": -0.51, "PBEsol": -0.6, "LDA": -0.63}, "e15_C_per_m2": {"r²SCAN+rVV10": -0.24, "r²SCAN": -0.22, "PBEsol": -0.29, "LDA": -0.31}, "d33f_pm_per_V": {"r²SCAN+rVV10": 3.51, "r²SCAN": 3.38, "PBEsol": 4.12, "LDA": 4.11}, "e31f_C_per_m2": {"r²SCAN+rVV10": -0.93, "r²SCAN": -0.89, "PBEsol": -1.06, "LDA": -1.12}, "thickness_coupling_kt2_percent": {"r²SCAN+rVV10": 5.4, "r²SCAN": 5.0, "PBEsol": 6.5, "LDA": 6.9}, "C33_GPa": {"r²SCAN+rVV10": 396, "r²SCAN": 394, "PBEsol": 367, "LDA": 385}, "C11_GPa": {"r²SCAN+rVV10": 424, "r²SCAN": 422, "PBEsol": 395, "LDA": 414}, "C12_GPa": {"r²SCAN+rVV10": 144, "r²SCAN": 141, "PBEsol": 140, "LDA": 148}, "C13_GPa": {"r²SCAN+rVV10": 113, "r²SCAN": 111, "PBEsol": 112, "LDA": 118}, "C44_GPa": {"r²SCAN+rVV10": 128, "r²SCAN": 128, "PBEsol": 117, "LDA": 122}, "sound_speed_along_c_km_per_s": {"r²SCAN+rVV10": 11.25, "r²SCAN": 11.23, "PBEsol": 10.94, "LDA": 11.09}, "gap_eV": {"r²SCAN+rVV10": 4.94, "r²SCAN": 4.95, "PBEsol": 4.16, "LDA": 4.45, "HSE06": 5.69}, "lattice_constants_A": {"r²SCAN+rVV10": [3.061, 4.906], "r²SCAN": [3.065, 4.913], "PBEsol": [3.069, 4.914], "LDA": [3.046, 4.876]}, "what_explains_them_in_r²SCAN+rVV10": {"c_over_a": 1.603, "mean_u": 0.3816, "least_and_most_buckling_of_a_column_A": [0.53, 0.71], "volume_per_cation_site_A3": 19.91, "density_g_per_cm3": 3.306, "by_element": {"Al": {"coordination": 4.0, "bond_A": 1.883, "bader_charge_e": 2.5, "born_charge_11_33_e": [2.53, 2.7], "shift_against_N_pm_per_MV_per_cm": 0.21, "shift_against_N_pm_per_percent_of_strain": 0.95}, "B": {"coordination": 4.0, "bond_A": 1.66, "bader_charge_e": 2.19, "born_charge_11_33_e": [2.35, 2.35], "shift_against_N_pm_per_MV_per_cm": 0.23, "shift_against_N_pm_per_percent_of_strain": -0.36}, "N": {"coordination": 3.8, "bond_A": 1.851, "bader_charge_e": -2.47, "born_charge_11_33_e": [-2.52, -2.67]}}, "mean_stress_in_the_plane_GPa": -0.1, "effective_polar_frequency_11_33_per_cm": [674, 619], "ions'_part_of_the_permittivity_33": {"linear": 5.16, "between fields of ±1 MV/cm": 5.16}, "with_the_ions_clamped": {"e33_C_per_m2": -0.45, "C33_GPa": 494}, "ions'_part_of_e33_C_per_m2": {"linear": 1.84, "between strains of ±0.5%": 1.84}}}}, "changes": {"from": "AlN with B on 8.33% of the cation sites, stress-free", "the wurtzite phase's static permittivity along c": {"r²SCAN+rVV10": 0.0, "r²SCAN": 0.0, "PBEsol": 0.0, "LDA": 0.0, "methods_agree_on_the_sign": "too close to tell"}, "the wurtzite phase's e33, in C/m²": {"r²SCAN+rVV10": 0.0, "r²SCAN": 0.01, "PBEsol": 0.0, "LDA": 0.0, "methods_agree_on_the_sign": "too close to tell"}, "the wurtzite phase's d33 with its plane clamped, in pm/V": {"r²SCAN+rVV10": 0.0, "r²SCAN": 0.0, "PBEsol": 0.0, "LDA": 0.01, "methods_agree_on_the_sign": "too close to tell"}, "the wurtzite phase's thickness coupling kt², in %": {"r²SCAN+rVV10": 0.0, "r²SCAN": 0.0, "PBEsol": 0.0, "LDA": 0.0, "methods_agree_on_the_sign": "too close to tell"}, "the wurtzite phase's C33, in GPa": {"r²SCAN+rVV10": 0, "r²SCAN": 0, "PBEsol": 0, "LDA": 0, "methods_agree_on_the_sign": "too close to tell"}}, "r²SCAN+rVV10_structure_of_the_wurtzite_phase": {"cell_A": [[9.184, 0.0, 0.0], [0.0, 10.605, 0.0], [0.0, 0.0, 9.813]], "fractional_positions": {"Al": "0.0007 0.9979 0.0005; 0.1682 0.2500 0.0001; 0.9991 0.1669 0.2499; 0.1728 0.4175 0.2546; 0.0049 0.0008 0.5004; 0.1725 0.2473 0.5007; 0.9997 0.1659 0.7514; 0.1727 0.4158 0.7436; 0.0014 0.4994 0.0005; 0.1691 0.7503 0.9996; 0.9971 0.6666 0.2503; 0.1722 0.9176 0.2556; 0.0064 0.5020 0.5009; 0.1738 0.7471 0.5013; 0.9990 0.6670 0.7512; 0.1703 0.9166 0.7437; 0.3341 0.9996 0.9985; 0.4986 0.2541 0.9932; 0.3368 0.1633 0.2535; 0.4972 0.4234 0.2526; 0.4941 0.2538 0.5044; 0.3355 0.1695 0.7451; 0.3346 0.4992 0.9922; 0.5020 0.7485 0.0039; 0.3379 0.6601 0.2544; 0.4995 0.9146 0.2550; 0.4962 0.7475 0.4947; 0.3388 0.6604 0.7442; 0.4983 0.9163 0.7440; 0.6647 0.0002 0.0000; 0.8327 0.2514 0.0012; 0.6648 0.1699 0.2501; 0.8306 0.4237 0.2514; 0.6598 0.0035 0.5006; 0.8333 0.2524 0.5007; 0.6647 0.1726 0.7508; 0.8279 0.4173 0.7499; 0.6623 0.5028 0.9986; 0.8283 0.7475 0.0048; 0.8283 0.9132 0.2515; 0.6564 0.5016 0.4983; 0.8305 0.7491 0.4948; 0.6616 0.6625 0.7493; 0.8306 0.9151 0.7493", "B": "0.3351 0.9994 0.5044; 0.5001 0.4171 0.7452; 0.3400 0.4950 0.5052; 0.6646 0.6667 0.2542", "N": "0.9998 0.9958 0.1942; 0.1695 0.2492 0.1942; 0.0013 0.1692 0.4410; 0.1883 0.4225 0.4507; 0.9992 0.9983 0.6914; 0.1659 0.2483 0.6904; 0.9997 0.1662 0.9438; 0.1671 0.4162 0.9363; 0.0033 0.4989 0.1937; 0.1703 0.7499 0.1943; 0.0026 0.6699 0.4408; 0.1875 0.9229 0.4498; 0.9998 0.4999 0.6919; 0.1692 0.7464 0.6917; 0.9988 0.6680 0.9446; 0.1683 0.9169 0.9368; 0.3362 0.9982 0.1881; 0.4996 0.2563 0.1886; 0.3360 0.1478 0.4487; 0.4792 0.4233 0.4441; 0.3355 0.0026 0.6713; 0.5000 0.2697 0.6967; 0.3338 0.1655 0.9371; 0.4990 0.4189 0.9168; 0.3338 0.4993 0.1825; 0.5163 0.7414 0.2012; 0.3343 0.6441 0.4491; 0.4805 0.9232 0.4481; 0.3515 0.4900 0.6785; 0.5013 0.7494 0.6851; 0.3354 0.6666 0.9378; 0.4990 0.9149 0.9380; 0.6641 0.0013 0.1932; 0.8320 0.2542 0.1928; 0.6627 0.1721 0.4423; 0.8320 0.4211 0.4435; 0.6646 0.0042 0.6916; 0.8340 0.2508 0.6918; 0.6662 0.1676 0.9418; 0.8310 0.4187 0.9428; 0.6633 0.5184 0.1968; 0.8139 0.7401 0.1991; 0.6640 0.6675 0.4216; 0.8313 0.9190 0.4426; 0.6474 0.4915 0.6928; 0.8290 0.7461 0.6875; 0.6651 0.6670 0.9380; 0.8321 0.9148 0.9429"}}, "run_times": ["one phase's search with PET-MAD, and its r²SCAN+rVV10 relaxations in our DFT code (96 atoms): 126 s on 4 vCPUs (AMD EPYC).", "one phase's search with PET-MAD, and its r²SCAN+rVV10 relaxations in our DFT code (96 atoms): 102 s on 8 vCPUs (AMD EPYC).", "one phase's r²SCAN+rVV10 relaxations in our DFT code as a clamped film, with starts and steps from PET-MAD (96 atoms): 129 s on 4 vCPUs (AMD EPYC).", "r²SCAN+rVV10 relaxations and responses to fields and strains, for 1 phase, in our DFT code (96 atoms): 705 s on 8 vCPUs (AMD EPYC).", "the phases relaxed again in r²SCAN, in our DFT code, with steps from PET-MAD (96 atoms): 69 s on 4 vCPUs (AMD EPYC).", "r²SCAN relaxations and responses to fields and strains, for 1 phase, in our DFT code (96 atoms): 467 s on 8 vCPUs (AMD EPYC).", "the phases relaxed again in PBEsol, in our DFT code, with steps from PET-MAD (96 atoms): 52 s on 4 vCPUs (AMD EPYC).", "PBEsol relaxations and responses to fields and strains, for 1 phase, in our DFT code (96 atoms): 320 s on 8 vCPUs (AMD EPYC).", "the phases relaxed again in LDA, in our DFT code, with steps from PET-MAD (96 atoms): 56 s on 4 vCPUs (AMD EPYC).", "LDA relaxations and responses to fields and strains, for 1 phase, in our DFT code (96 atoms): 253 s on 8 vCPUs (AMD EPYC).", "HSE06 single points in our DFT code, with a search for lower electronic states (96 atoms): 13 s on one H200."]}